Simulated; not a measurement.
{"formula": "CuSCN", "space_group": "P6_3mc", "property": "point defect", "of": {"defect": "Si on N's site"}, "method": {"name": "HSE06 supercell at one k-point, with the atoms held where r²SCAN left them after a search in PBEsol, and corrected for its size", "program": "VASP 6.6.1, with our DFT code for the band gap and the permittivities, and pydefect 0.10.1 for the correction", "known_error": "Only two deep acceptors' levels were checked, which were 0.06 and 0.13 eV deeper than measured."}, "notes": ["Charges from +1 to −1 were calculated, in a supercell of 56 atoms whose images lie 10.0 Å apart. There, at one mean-value k-point, away from Γ, VASP relaxed eleven defect structures with PBEsol, and then, with r²SCAN, the best at each charge that the defect held. A relaxation stops, often at its first step in the second functional, once it is predicted to gain under 4 meV more in the first or 8 meV in the second, and that gain is counted. One that runs out of steps may have up to 50 meV left. The size correction (after Kumagai and Oba) uses a static permittivity of 4.8 to 6.4 by axis.", "Only the nearest neighbours are listed, so longer bonds may be left out.", "The remaining notes are on the crystal's structure and ground state.", "r²SCAN puts Cu's and Ag's filled d levels too high, so such a compound's gap is typically 0.6 to 1.1 eV too narrow, and can close."], "caution": "Some of these results are doubtful; see the notes after them.", "structure": {"cell": {"a": 3.789, "c": 10.915}, "sites": [["Cu", "2b", "1/3", "2/3", 0], ["C", "2b", "1/3", "2/3", 0.2793], ["N", "2b", "1/3", "2/3", 0.1726], ["S", "2b", "1/3", "2/3", 0.4315]], "relaxed_in": "r²SCAN", "starting_structure": "a calculated one from the Materials Project"}, "values": {"host_band_gap_eV": 3.2, "stable_charges": [1, 0, -1], "transition_levels": [{"charges": "+1/0", "above_valence_band_eV": 0.52, "below_conduction_band_eV": 2.68}, {"charges": "0/-1", "above_valence_band_eV": 1.64, "below_conduction_band_eV": 1.55}]}, "ground_state": {"method": "r²SCAN", "program": "our DFT code", "energy_above_hull_meV_per_atom": 286, "magnetic_order": "none"}, "notes_on_the_results": {"notes": ["VASP then ran HSE06 on three of the defect's structures and on the perfect cell, with the atoms held. Those are the states that were stable in r²SCAN or might become so, and the hybrid hasn't tested any other charge. The valence-band top is the perfect cell's highest level, moved by r²SCAN's step from its k-point to the true top, and the gap of 3.2 eV is HSE06's by our DFT code.", "As the Fermi level rises through the gap, the defect's charge goes from +1 to 0, then −1. (+1/0) lies 0.52 eV above the valence-band top and 2.68 eV below the conduction-band bottom. (0/−1) lies 1.64 eV above the valence-band top and 1.55 eV below the conduction-band bottom.", "Counting from the valence-band top, the study from r²SCAN's energies, in the same gap, has (+1/0) at 0.47 eV; (0/−1) at 1.50 eV.", "At a charge of −1, it has 1 C at 1.71 Å, 1 N at 1.83 Å and 1 Cu at 2.25 Å, where N had 1 C at 1.16 Å and 1 Cu at 1.88 Å, and lies 1.3 Å off the site, and one C atom has moved 1.1 Å away from the defect's site. At a charge of 0, with one unpaired electron and 53% of the atoms' spin on one C, it has 1 C at 1.72 Å, 1 N at 1.85 Å and 1 Cu at 2.23 Å, where N had 1 C at 1.16 Å and 1 Cu at 1.88 Å, and lies 1.2 Å off the site, and one C atom has moved 1.0 Å away from the defect's site. At a charge of +1, it has 1 C at 1.74 Å, 1 N at 1.91 Å and 1 Cu at 2.23 Å, where N had 1 C at 1.16 Å and 1 Cu at 1.88 Å, and lies 1.1 Å off the site, and one C atom has moved 1.0 Å away from the defect's site.", "At a charge of +1, HSE06 leaves a force of 1.2 eV/Å, net of any in the perfect cell, on an atom, so that state might gain up to some tenths of an eV by relaxing.", "HSE06 often makes so wide a gap too narrow, by a few tenths of an eV or, in the widest, by over 2 eV, so levels may lie further from one edge or both than is given, and one just inside the true gap may be missed."]}, "run_times": {"this_property": ["Our DFT code, r²SCAN single point (8 atoms, 108 k-points): 6 s on 4 vCPUs (Intel Xeon 6975P-C).", "Our DFT code, HSE06 single point with band energies (8 atoms, 108 k-points, bands at 2 k-points): 28 s on 16 vCPUs (AMD EPYC).", "Our DFT code, r²SCAN single point with band energies (8 atoms, 192 k-points, bands at 4 k-points): 6 s on 4 vCPUs (Intel Xeon 6975P-C).", "Our DFT code, r²SCAN DFPT Γ-point phonons, permittivity and Born charges with their ground state (8 atoms, 147 k-points, further k-points of its own for the field's response): 1.9 min on 4 vCPUs (Intel Xeon Platinum 8259CL).", "pydefect, finite-size charge corrections, 16 runs: 2 to 3 s each on 4 vCPUs, summing to 39 s.", "Its runs, timed or not, include those on the perfect crystal, and the semilocal search for the defect's structures."]}}